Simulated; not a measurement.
{"formula": "Ti6AgSn", "space_group": "P-6m2", "property": "a calculation that gave no result", "of": {"calculation": "magnetocrystalline anisotropy", "settings": {"functional": "r2SCAN", "self-consistent": false}}, "method": {"name": "magnetocrystalline anisotropy, for the crystal as relaxed in r²SCAN", "program": "dft"}, "notes": ["The remaining notes are on the crystal's structure and ground state.", "r²SCAN can give a metal moments that are too large, or that the real one lacks, and can choose the wrong order."], "caution": "The crystal's structure or ground state is in some doubt; see the notes after the results.", "structure": {"cell": {"a": 5.852, "c": 4.781}, "sites": [["Ti", "3j", 0.4996, 0.5004, 0], ["Ti", "3k", 0.8315, 0.1685, 0.5], ["Ag", "1a", 0, 0, 0], ["Sn", "1d", "1/3", "2/3", 0.5]], "relaxed_in": "r²SCAN", "starting_structure": "a calculated one from the Alexandria database"}, "ground_state": {"method": "r²SCAN", "program": "dft", "energy_above_hull_meV_per_atom": 63, "magnetic_order": "antiferromagnetic"}, "notes_on_the_results": {"notes": ["The anisotropy is not settled, since the spins' response to spin–orbit coupling could not be solved.", "The remaining notes are on the crystal's structure and ground state.", "In its magnetic order, a distortion strains the crystal by up to 1.0% and shifts atoms by up to 0.05 Å, which is averaged out in the structure that is given."]}, "run_times": {"this_calculation": ["r²SCAN single point with force-theorem magnetic anisotropy, stopped by an error (16 atoms, 128 k-points, spin-polarised): 1.9 min on 16 vCPUs (AMD EPYC)."]}}